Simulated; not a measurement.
{"formula": "Ga7AlAs8", "space_group": "F-43m", "property": "a dopant's or impurity's charge states, levels and formation energy", "of": {"defect": "Zr on Ga's site", "site": ["Ga", "24g", 0.0002, 0.25, 0.25]}, "series": ["Guests on Ga's site in Ga7AlAs8 (F-43m)", "Zr on Ga's site in different crystals"], "results": {"r²SCAN": {"method": {"name": "r²SCAN supercell at one k-point, searched from several starting structures in PBEsol, corrected for its size, and set against HSE06's band edges, with the energies of the states that are stable or nearly so from a larger supercell of 128 atoms at four k-points", "program": "VASP 6.6.1 for the supercells and the alignment of the band edges, and our DFT code for the host's permittivities, gap in HSE06 and competing phases, with our own scripts for the search, the relaxations and the size correction", "known_error": "As it's run here, against 33 measured levels of 4d and 5d metals on a site (21 in Si or Ge), this method was 0.18 eV off on average, or 14% of the gap (35% at worst), and mostly too high, where guessing mid-gap is 26% off. Any that it didn't find in the gap (5) count as at its edge. That passed our mark. As it's run here, 16 levels of single donors were 0.12 eV from measured ones on average, or 39% of their mean depth. It gave no value for 4 more, which may be the harder ones. The tests of the method as it's run here weren't blind: the calculation, and our rules for which values count, were refined after results on those cases had been seen, though nothing was fitted to them. With earlier builds and no larger supercell, a blind test missed our pass mark on 20 donors, whose depths were 0.15 eV from measured ones on average (75% of the mean depth). Formation energies were checked only for 8 interstitial 3d metals in Si, and were 0.43 eV (16%) from measured ones on average, and mostly too low.", "formation_energies": "They are VASP's, all lowered by 0.01 eV, which is our DFT code's difference from it on single points at a charge of +1, each with its own elements. That is because VASP's PAW files here are lighter."}, "values": {"host_band_gap_in_HSE06_eV": 1.48, "stable_charges": [1, 0], "transition_levels": [{"charges": "+1/0", "above_valence_band_eV": 1.09, "below_conduction_band_eV": 0.39}], "formation_energy_with_fermi_level_at_valence_band_top_eV": {"+1": 1.51, "0": 2.61, "-1": 4.29}, "formation_energy_with_fermi_level_in_mid_gap_eV": 2.25, "growth_for_these_energies": {"favours_the_defect": "most", "chemical_potentials_from_elements_at_0_K_eV": {"Zr": -2.46, "Ga": -0.69}, "in_equilibrium_with": ["solid GaAs from the Materials Project", "solid ZrAs from the Materials Project"]}, "unpaired_electrons": {"+1": 0, "0": 1}, "capture_of_a_carrier": {"check_of_the_relaxation_energy": {"method": "r²SCAN in VASP, on its own structures, corrected for each cell's size", "in_the_first_supercell_at_one_k_point_eV": 0.08, "in_128_atoms_with_four_k_points_eV": 0.1}, "charge_before": 0, "captures": "hole", "zero_phonon_line_eV": 1.09, "relaxation_energy_eV": 0.08, "mean_phonon_energy_meV": null, "huang_rhys_factor": null, "classical_barrier_to_nonradiative_capture_eV": null, "emission_peak_if_radiative_eV": 1.01, "emission_width_at_300_K_eV": 0.15}}, "bader_charges": {"method": "Bader's partition of r²SCAN's density in our DFT code, on VASP's structures and spins, in units of e. They are usually much smaller than formal charges.", "by_the_cell's_charge": {"+1": {"guest": 1.78, "atom_that_it_replaces": 0.77, "nearest_neighbours": [{"element": "As", "count": 4, "mean_charge": -1.14, "in_the_perfect_crystal": -0.94}]}, "0": {"guest": 1.6, "atom_that_it_replaces": 0.77, "nearest_neighbours": [{"element": "As", "count": 4, "mean_charge": -1.15, "in_the_perfect_crystal": -0.94}]}}}, "second_code": {"method": "Our DFT code repeated the stable states in r²SCAN as single points on VASP's structures and spins, with its own PAW files and its own energies of the elements. It then searched each for a lower electronic state, with the spin free and the atoms held. The structures, the band edges, any change in a larger supercell and any hydrogen-like estimate are taken from the first calculation, so those aren't checked.", "levels_above_valence_band": {"(+1/0)": {"VASP_eV": 1.09, "dft_eV": 1.1, "difference_as_percent_of_the_gap": 0.2}}, "formation_energy_from_the_elements_in_mid_gap": {"VASP_eV": 0.5, "dft_eV": 0.49, "difference_as_percent": -2.4}, "search_by_charge": {"+1": "It found no state more than 0.05 eV lower.", "0": "It found no state more than 0.05 eV lower."}}, "g0w0": {"method": "Our DFT code ran G₀W₀ from r²SCAN, without spin–orbit coupling, on the host's own cell, with a k-mesh of 2×2×2, and on the defect's closed shells, with the supercell's 64 sites and one k-point. A closed shell's quasiparticle gives the level with the atoms held, and our own code corrects that for the cell's size, taking its charge as a point. VASP's energy of the relaxation that follows is added where an electron leaves, and subtracted where one arrives. A level that takes several electrons at once is the mean of its steps. These levels weren't converged in the cell's size or checked against measurements, and a d or f level can depend strongly on the functional from which G₀W₀ starts.", "host's_gap_eV": 1.55, "levels": {"(+1/0)": {"r²SCAN's_level_as_percent_of_HSE06's_gap": 74, "G₀W₀'s_level_above_its_valence_band_eV": 1.27, "as_percent_of_its_gap": 82, "steps": [{"from_charge": 1, "to_charge": 0, "G₀W₀'s_level_with_the_atoms_held_eV": 1.38, "r²SCAN's_relaxation_energy_eV": 0.09, "change_in_a_larger_supercell_eV": -0.02}]}}}}, "HSE06": {"method": {"name": "HSE06 supercell at one k-point, with the atoms relaxed from where r²SCAN left them after a search in PBEsol, and corrected for its size, with r²SCAN's changes of energy in a larger supercell of 128 atoms at four k-points", "program": "Our DFT code, after the semilocal runs in VASP 6.6.1, with our own scripts for the search, the relaxations and the size correction", "known_error": "As it's run here, against 33 measured levels of 4d and 5d metals on a site (21 in Si or Ge), this method was 0.12 eV off on average, or 10% of the gap (32% at worst), and mostly too high, where guessing mid-gap is 26% off. Any that it didn't find in the gap (6) count as at its edge. That passed our mark. As it's run here, 19 levels of single donors were 0.10 eV from measured ones on average, or 32% of their mean depth. It gave no value for 1 more, which may be the harder ones. The tests of the method as it's run here weren't blind: the calculation, and our rules for which values count, were refined after results on those cases had been seen, though nothing was fitted to them. With an earlier build of VASP, no larger supercell and the atoms held, a blind test missed our pass mark on 20 donors, whose depths were 0.13 eV from measured ones on average (59% of the mean depth)."}, "values": {"host_band_gap_eV": 1.48, "stable_charges": [1, 0], "transition_levels": [{"charges": "+1/0", "above_valence_band_eV": 1.08, "below_conduction_band_eV": 0.4}], "capture_of_a_carrier": {"check_of_the_relaxation_energy": {"method": "r²SCAN in VASP, on its own structures, corrected for each cell's size", "in_the_first_supercell_at_one_k_point_eV": 0.08, "in_128_atoms_with_four_k_points_eV": 0.1}, "charge_before": 0, "captures": "hole", "zero_phonon_line_eV": 1.08, "relaxation_energy_eV": 0.08, "mean_phonon_energy_meV": null, "huang_rhys_factor": null, "classical_barrier_to_nonradiative_capture_eV": null, "emission_peak_if_radiative_eV": 1.0, "emission_width_at_300_K_eV": 0.15}}}, "DD-RSH-CAM": {"method": {"name": "DD-RSH-CAM supercell at one k-point, with the atoms relaxed from where r²SCAN left them after a search in PBEsol, and corrected for its size, with r²SCAN's changes of energy in a larger supercell of 128 atoms at four k-points", "program": "Our DFT code, after the semilocal runs in VASP 6.6.1, with our own scripts for the search, the relaxations and the size correction", "known_error": "As it's run here, against 31 measured levels of 4d and 5d metals on a site (21 in Si or Ge), this method was 0.17 eV off on average, or 13% of the gap (32% at worst), and mostly too high, where guessing mid-gap is 25% off. Any that it didn't find in the gap (6) count as at its edge. That passed our mark. It gave no value for 2 more. As it's run here, 20 levels of single donors were 0.15 eV from measured ones on average, or 50% of their mean depth, and mostly too deep. The tests of the method as it's run here weren't blind: the calculation, and our rules for which values count, were refined after results on those cases had been seen, though nothing was fitted to them. With an earlier build of VASP, no larger supercell and the atoms held, a blind test missed our pass mark on 17 donors, whose depths were 0.19 eV from measured ones on average (79% of the mean depth)."}, "values": {"host_band_gap_eV": 1.71, "stable_charges": [1, 0], "transition_levels": [{"charges": "+1/0", "above_valence_band_eV": 1.14, "below_conduction_band_eV": 0.57}], "capture_of_a_carrier": {"check_of_the_relaxation_energy": {"method": "r²SCAN in VASP, on its own structures, corrected for each cell's size", "in_the_first_supercell_at_one_k_point_eV": 0.08, "in_128_atoms_with_four_k_points_eV": 0.1}, "charge_before": 0, "captures": "hole", "zero_phonon_line_eV": 1.14, "relaxation_energy_eV": 0.09, "mean_phonon_energy_meV": null, "huang_rhys_factor": null, "classical_barrier_to_nonradiative_capture_eV": null, "emission_peak_if_radiative_eV": 1.05, "emission_width_at_300_K_eV": 0.16}}}}, "agreement": "The functionals r²SCAN, HSE06 and DD-RSH-CAM agree that this defect can turn positive (a donor level), and that it is stable at a charge of +1 and 0. A level counts here however deep it is, and needn't dope the crystal. The one level that can be compared is (+1/0): r²SCAN, HSE06 and DD-RSH-CAM put it 74%, 73% and 67% of the way up their gaps, and differ by 7% of the gap. These results aren't independent: the hybrids start from r²SCAN's structures and spins, or from each other's, and try no other charge, and r²SCAN takes HSE06's band edges.", "formation_energy_from_the_elements_in_mid_gap": {"about": "The guest comes from its element at 0 K, and any atom that it replaces returns to its own, so no compound limits their chemical potentials. The Fermi level is in the middle of HSE06's gap, and each method has its own lowest charge there. The elements have r²SCAN's structures and magnetic orders in each method, but for weak moments and moves worth under 0.05 eV, and any change that r²SCAN found in a larger supercell is added in each. Unless it's noted otherwise, the r²SCAN and rev-vdW-DF2 values are VASP's, shifted by our DFT code's difference from it on single points in r²SCAN. The HSE06 value comes from the same code and supercells as its levels, with no dispersion forces. The rev-vdW-DF2 value comes from single points in VASP on r²SCAN's structures and spins, at each charge within 0.5 eV of the lowest in r²SCAN. HSE06's and rev-vdW-DF2's formation energies haven't been checked against measurements. HSE06's value rests on elemental Zr, and a hybrid is poorly suited to a metal with partly filled d bands.", "r²SCAN": {"program": "VASP, shifted towards our DFT code", "charge": 1, "energy_eV": 0.49}, "HSE06": {"program": "our DFT code", "charge": 1, "energy_eV": 0.63, "by_charge_with_fermi_level_at_valence_band_top_eV": {"+1": -0.12, "0": 0.96}}, "rev-vdW-DF2": {"program": "VASP, shifted towards our DFT code", "charge": 1, "energy_eV": 0.73}, "agreement": {"on_the_sign": "they agree", "spread_eV": 0.24, "spread_as_percent_of_the_mean_size": 39}}, "explaining_quantities": {"about": "These are for the first supercell, and the charges that came out stable, except those whose energy is only an estimate. Each functional relaxes from the last one's structure, and stops once it's predicted to gain under 8 meV more (16 in r²SCAN, after its first step), so distances may be a few hundredths of an Å off its own minimum, or still the last one's. One k-point can split bonds that should be equal, by as much as 6% for a soft centre in a narrow gap, and so a splitting of that size doesn't show a real distortion. A guest's move off its site may be false too. Orbitals are Kohn–Sham ones at the supercell's one k-point, which misses the band edges, and count from that functional's own valence-band top with no correction for the cell's charge, so they aren't transition levels. The nearest atoms needn't all be bonded.", "host_band_edges_on_r²SCAN's_structure_with_the_mean_potentials_aligned": {"r²SCAN": {"valence_band_top_eV": 0.0, "conduction_band_bottom_eV": 1.06}, "HSE06": {"valence_band_top_eV": -0.17, "conduction_band_bottom_eV": 1.31}}, "host_static_permittivity_in_r²SCAN_principal_values": [13.1, 13.1, 13.1], "r²SCAN": {"moments_and_shares": "within VASP's atomic spheres", "nearest_atoms_of_the_replaced_atom_Å": {"As": [2.45, 2.46, 2.46, 2.46]}, "by_charge": {"+1": {"nearest_atoms_Å": {"As": [2.6, 2.6, 2.6, 2.62]}, "guest_off_its_site_Å": 0.13, "largest_move_of_a_host_atom_Å": 0.19, "the_cell's_moment_μB": 0, "highest_filled_orbital": {"eV": -0.32, "percent_on_the_guest": 3}, "lowest_empty_orbital": {"eV": 1.16, "percent_on_the_guest": 67}}, "0": {"nearest_atoms_Å": {"As": [2.61, 2.61, 2.61, 2.63]}, "guest_off_its_site_Å": 0.05, "largest_move_of_a_host_atom_Å": 0.19, "the_cell's_moment_μB": 1, "moment_on_the_guest_μB": 0.54, "highest_filled_orbital": {"eV": 0.98, "percent_on_the_guest": 68}, "lowest_empty_orbital": {"eV": 1.43, "percent_on_the_guest": 63}}}}, "HSE06": {"moments_and_shares": "Hirshfeld's and Voronoi's, in our DFT code", "nearest_atoms_of_the_replaced_atom_Å": {"As": [2.45, 2.46, 2.46, 2.46]}, "by_charge": {"+1": {"nearest_atoms_Å": {"As": [2.58, 2.58, 2.58, 2.6]}, "guest_off_its_site_Å": 0.12, "largest_move_of_a_host_atom_Å": 0.17, "the_cell's_moment_μB": 0, "highest_filled_orbital": {"eV": -0.35, "percent_on_the_guest": 2}, "lowest_empty_orbital": {"eV": 1.58, "percent_on_the_guest": 49}}, "0": {"no_atom_moved_in_this_functional": true, "nearest_atoms_Å": {"As": [2.59, 2.59, 2.59, 2.61]}, "guest_off_its_site_Å": 0.05, "largest_move_of_a_host_atom_Å": 0.16, "the_cell's_moment_μB": 1, "moment_on_the_guest_μB": 0.66, "highest_filled_orbital": {"eV": 0.88, "percent_on_the_guest": 54}, "lowest_empty_orbital": {"eV": 1.9, "percent_on_the_guest": 36}}}}, "DD-RSH-CAM": {"moments_and_shares": "Hirshfeld's and Voronoi's, in our DFT code", "nearest_atoms_of_the_replaced_atom_Å": {"As": [2.46, 2.46, 2.46, 2.46]}, "by_charge": {"+1": {"nearest_atoms_Å": {"As": [2.58, 2.58, 2.58, 2.6]}, "guest_off_its_site_Å": 0.12, "largest_move_of_a_host_atom_Å": 0.17, "the_cell's_moment_μB": 0, "highest_filled_orbital": {"eV": -0.35, "percent_on_the_guest": 2}, "lowest_empty_orbital": {"eV": 1.64, "percent_on_the_guest": 47}}, "0": {"no_atom_moved_in_this_functional": true, "nearest_atoms_Å": {"As": [2.59, 2.59, 2.59, 2.61]}, "guest_off_its_site_Å": 0.05, "largest_move_of_a_host_atom_Å": 0.16, "the_cell's_moment_μB": 1, "moment_on_the_guest_μB": 0.65, "highest_filled_orbital": {"eV": 0.9, "percent_on_the_guest": 54}, "lowest_empty_orbital": {"eV": 1.93, "percent_on_the_guest": 40}}}}}, "structure": {"host": {"relaxed_in": "r²SCAN", "relaxed_by": "our DFT code", "cell": {"a": 11.34}, "sites": [["Ga", "4a", 0, 0, 0], ["Ga", "24g", 0.0002, 0.25, 0.25], ["Al", "4b", 0.5, 0.5, 0.5], ["As", "16e", 0.3751, 0.3751, 0.3751], ["As", "16e", 0.875, 0.875, 0.875]], "starting_structure": "an ordered model of a disordered alloy, made by putting other elements into a structure from the Materials Project or the Crystallography Open Database and relaxing it with the learned potential PET-OMat"}, "defect_in_r²SCAN": {"supercell_vectors_Å": [[0.0, 11.34, 0.0], [-11.34, 0.0, 0.0], [0.0, 0.0, 11.34]], "the_16_nearest_atoms_from_the_guest_by_charge_Å": {"+1": [["As", -1.44, -1.43, -1.62], ["As", 1.62, -1.44, 1.44], ["As", -1.44, 1.63, 1.43], ["As", 1.51, 1.52, -1.51], ["Ga", -2.81, -2.8, -0.07], ["Al", 0.07, -2.8, 2.81], ["Ga", -2.81, 0.08, 2.8], ["Ga", 2.97, -2.8, -0.11], ["Ga", 2.97, 0.11, 2.81], ["Ga", 0.1, -2.81, -2.97], ["Ga", 0.1, 2.97, 2.81], ["Ga", -2.82, 0.11, -2.97], ["Ga", -2.82, 2.98, -0.1], ["Al", 0.05, 2.92, -2.92], ["Ga", 2.93, 0.07, -2.94], ["Ga", 2.93, 2.94, -0.06]], "0": [["As", 1.56, -1.47, 1.48], ["As", -1.48, 1.54, 1.51], ["As", -1.48, -1.51, -1.53], ["As", 1.55, 1.51, -1.5], ["Al", 0.04, -2.84, 2.84], ["Ga", -2.84, 0.03, 2.87], ["Ga", -2.85, -2.87, -0.02], ["Ga", -2.83, 0.02, -2.89], ["Ga", 0.05, -2.85, -2.88], ["Ga", -2.83, 2.9, -0.01], ["Al", 0.04, 2.87, -2.86], ["Ga", 0.05, 2.89, 2.85], ["Ga", 2.92, -2.84, -0.01], ["Ga", 2.92, 0.02, 2.85], ["Ga", 2.92, 0.02, -2.88], ["Ga", 2.92, 2.89, -0.01]]}}}, "notes": {"on all the methods": ["Charges from +1 to −1 were calculated, in a supercell of 64 atoms whose images lie 11.3 Å apart. There, at one mean-value k-point, away from Γ, VASP relaxed 46 defect structures with PBEsol, and then, with r²SCAN, the best at each charge that the defect held. A relaxation stops, often at its first step in the second functional, once it is predicted to gain under 4 meV more in the first or 8 meV in the second (16 after its first step), and that gain is counted. One that runs out of steps may have up to 50 meV left. The size correction (after Kumagai and Oba) uses a static permittivity of 13.1. Of the structures in PBEsol, 20 began from random distortions on the reported site, at charges of +1, 0 and −1, and one of these came to no usable end. Where PBEsol left other forms near the best there, the lowest few were relaxed in r²SCAN too. That stage found no clearly lower state that is counted. Each of two sites of Ga had its own search through the charges. The numbers here are for the site Ga2, on which the defect costs least in r²SCAN, to within 0.05 eV, at a charge of 0.", "The levels on the other site are only for information, and are from r²SCAN's energies in the first supercell, counted from HSE06's valence-band top. On Ga1 it costs 0.02 eV more in mid-gap, and has (+1/0) at 1.13 eV.", "Only the nearest neighbours are listed, so longer bonds may be left out.", "An element's sites are numbered in the order in which the structure lists them.", "Every value leaves out spin–orbit coupling, which in r²SCAN narrows the host's gap by 0.10 eV (10%).", "The host was relaxed with its symmetry kept. On a coarser k-mesh that both codes took, VASP's gap with the supercell's PAW files differs from our DFT code's in HSE06 by −0.015 eV (−1.0%), and in DD-RSH-CAM by −0.066 eV (−3.8%). The conduction-band bottom is set by our DFT code's gap, so depths below it from VASP's cells would change by as much against VASP's own.", "DD-RSH-CAM's share of exact exchange comes from the electronic permittivity in r²SCAN, and wasn't made self-consistent. Fitted to the screening in the random-phase approximation on r²SCAN's bands, its inverse range is 1.20 Å⁻¹.", "The search can still miss a lower structure. In 91 settled defects of a random sample, twelve further random starting structures at each charge that they held lowered the least energy at some Fermi level by over 0.1 eV in 11, in r²SCAN's first supercell. The median of those falls was 0.4 eV (17% of the gap), and the largest 1.9 eV. Counting unstable charges too, 27 of 424 states fell by over 0.1 eV. This record's values include no such further random structures.", "To scale any error here, 0.1 eV is 6.7% of this crystal's gap in HSE06. The tests and other runs of ours that the methods' notes cite mostly used earlier builds of the programs."], "on r²SCAN": ["Aligned by the mean electrostatic potential, HSE06's valence-band top lies 0.17 eV below r²SCAN's, and its conduction-band bottom 0.25 eV above r²SCAN's, whose gap is 1.06 eV with the supercell's settings. Unless it is said below, a deep level stays put while those edges move, so its depth changes by that edge's shift.", "With r²SCAN, VASP also relaxed the states that are stable or nearly so in a larger supercell, of 128 atoms whose images lie 16.0 Å apart, and corrected them likewise. That changed their energies by +0.05 eV at +1, +0.03 eV at 0, −0.01 eV at 0 with the electron trapped and +0.08 eV at −1. In that cell they and the perfect crystal were last relaxed with four k-points in place of one, which by itself changed their energies by up to 0.04 eV, except that a state with a trapped or a widely spread carrier kept one, and takes that change from a state without it. The results include those changes, while the structures and the relaxation that follows a capture are the first cell's. Any other charge takes the change of the nearest one that was repeated without a trapped carrier. Counting from the valence-band top, the first cell alone gave (+1/0) at 1.11 eV.", "No negative state was found to be stable in the gap (though the crossing (0/−1) lies only 0.20 eV inside the conduction band).", "At a charge of +1, it has 4 As at 2.61 Å, where Ga had 4 As at 2.46 Å. At a charge of 0, with one unpaired electron and 74% of the atoms' spin on one Zr, it has 4 As at 2.61 Å, where Ga had 4 As at 2.46 Å.", "These energies put the crystal 2 meV per atom above its competing phases of other formulas, which is within the functional's error, so it is taken as level with them, which narrows the chemical potentials' range or fixes them.", "At a charge of 0 the defect can capture a hole from the valence-band top, which frees 1.09 eV. The atoms then move, by 1.7 amu^½ Å in mass-weighted distance, and give 0.08 eV to phonons, so the emission peaks at 1.01 eV. They relax too little within the cell for the phonons' energy to be told from noise, but by a classical estimate the band is 0.15 eV wide at half its height at 300 K. As it came, that energy is 27 meV, for a Huang–Rhys factor of 3.0, which is only for information. The two states' parabolas cross 3.1 eV up, which is the classical barrier to capture without light. Any error in HSE06's gap passes into these energies. This isn't the light of a transition within Zr's own d or f shells, which wasn't calculated. With so little relaxation the barrier can't be told from noise either. In our tests of an earlier version of this method in GaN, emission peaks were 0.15 to 0.9 eV too low, or 4 to 26% of its gap.", "Where Zr has a partly filled d or f shell, its levels are less sure, since r²SCAN misplaces such a shell.", "The chemical potentials rest on energies at 0 K in r²SCAN, by our DFT code, of the elements, the host and any competing phases, each relaxed within its symmetry and searched for lower magnetic states in small cells. Those phases were picked from lists of known and predicted crystals by earlier calculations and learned potentials' estimates, so one may have been missed. Unmeasured cells that seem to be only the host with a little of the guest weren't counted.", "The formation energy depends only on the difference between the two chemical potentials, and other pairs may give the same."], "on HSE06": ["Our DFT code then relaxed the perfect cell and four of the defect's structures in HSE06, on the same lattice. The perfect cell's atoms hardly moved. The valence-band top and the gap of 1.48 eV are HSE06's by our DFT code for the crystal's own cell, whose atoms were relaxed likewise, but on a k-mesh and with its symmetry kept. That hardly changed the gap.", "At each structure's end our DFT code searched for a lower electronic state, with the net spin free. The atoms were held in that search, so it can miss a state that is lower only once they have moved. For the states that count it found none more than 0.03 eV lower.", "With r²SCAN, VASP also relaxed the states that are stable or nearly so in a larger supercell, of 128 atoms whose images lie 16.0 Å apart, and corrected them likewise. That changed their energies by +0.05 eV at +1, +0.03 eV at 0 and +0.08 eV at −1. In that cell they and the perfect crystal were last relaxed with four k-points in place of one, which by itself changed their energies by up to 0.04 eV, except that a state with a trapped or a widely spread carrier kept one, and takes that change from a state without it. HSE06 wasn't run in that cell, and its energies at those charges are given the same changes. Any other charge takes the change of the nearest one that was repeated without a trapped carrier. Where its own electron is spread and not trapped, that state takes the change of the one without it.", "As the Fermi level rises through the gap, the defect's charge goes from +1 to 0. (+1/0) lies 1.08 eV above the valence-band top and 0.40 eV below the conduction-band bottom. No negative state was found to be stable in the gap (though the crossing (0/−1) lies only 0.29 eV inside the conduction band).", "Counting from the valence-band top, the study from r²SCAN's energies, in the same gap, has (+1/0) at 1.09 eV.", "At a charge of +1, it has 4 As at 2.59 Å, where Ga had 4 As at 2.46 Å. At a charge of 0, with one unpaired electron and 65% of the atoms' spin on one Zr, it has 4 As at 2.60 Å, where Ga had 4 As at 2.46 Å.", "The defect's own relaxation in HSE06 gained 0.01 eV at +1, 0.00 eV at 0 and 0.01 eV at −1.", "At a charge of 0 the defect can capture a hole from the valence-band top, which frees 1.08 eV. The atoms then move, by 1.6 amu^½ Å in mass-weighted distance, and give 0.08 eV to phonons, so the emission peaks at 1.00 eV. They relax too little within the cell for the phonons' energy to be told from noise, but by a classical estimate the band is 0.15 eV wide at half its height at 300 K. As it came, that energy is 27 meV, for a Huang–Rhys factor of 3.0, which is only for information. The two states' parabolas cross 3.1 eV up, which is the classical barrier to capture without light. Any error in HSE06's gap passes into these energies. This isn't the light of a transition within Zr's own d or f shells, which wasn't calculated. With so little relaxation the barrier can't be told from noise either. This hybrid's light, as it's calculated here, wasn't checked against measurement.", "Where Zr has a partly filled d or f shell, its levels are less sure, since its starting structures and spins come from semilocal functionals, and a hybrid too can misplace such a shell."], "on DD-RSH-CAM": ["Our DFT code then relaxed the perfect cell and four of the defect's structures in DD-RSH-CAM, on the same lattice. The perfect cell's atoms moved by up to 0.01 Å, which gained 0.00 eV, and the defect's structures were given the same moves beforehand. The valence-band top and the gap of 1.71 eV are DD-RSH-CAM's by our DFT code for the crystal's own cell, whose atoms were relaxed likewise, but on a k-mesh and with its symmetry kept. That hardly changed the gap. DD-RSH-CAM's share of exact exchange falls from 100% at short range to 9% at long range, which is the inverse of the crystal's electronic permittivity, and is half way between at 0.4 Å.", "At each structure's end our DFT code searched for a lower electronic state, with the net spin free. The atoms were held in that search, so it can miss a state that is lower only once they have moved. For the states that count it found none more than 0.03 eV lower.", "With r²SCAN, VASP also relaxed the states that are stable or nearly so in a larger supercell, of 128 atoms whose images lie 16.0 Å apart, and corrected them likewise. That changed their energies by +0.05 eV at +1, +0.03 eV at 0 and +0.08 eV at −1. In that cell they and the perfect crystal were last relaxed with four k-points in place of one, which by itself changed their energies by up to 0.04 eV, except that a state with a trapped or a widely spread carrier kept one, and takes that change from a state without it. DD-RSH-CAM wasn't run in that cell, and its energies at those charges are given the same changes. Any other charge takes the change of the nearest one that was repeated without a trapped carrier. Where its own electron is spread and not trapped, that state takes the change of the one without it.", "As the Fermi level rises through the gap, the defect's charge goes from +1 to 0. (+1/0) lies 1.14 eV above the valence-band top and 0.57 eV below the conduction-band bottom. No negative state was found to be stable in the gap (though the crossing (0/−1) lies only 0.07 eV inside the conduction band).", "Counting from the valence-band top, the study from r²SCAN's energies, in HSE06's gap of 1.5 eV, has (+1/0) at 1.09 eV. That puts (+1/0) 0.39 eV below HSE06's conduction-band bottom.", "At a charge of +1, it has 4 As at 2.58 Å, where Ga had 4 As at 2.46 Å. At a charge of 0, with one unpaired electron and 64% of the atoms' spin on one Zr, it has 4 As at 2.60 Å, where Ga had 4 As at 2.46 Å.", "The defect's own relaxation in DD-RSH-CAM gained 0.02 eV at +1, 0.00 eV at 0 and 0.01 eV at −1.", "At a charge of 0 the defect can capture a hole from the valence-band top, which frees 1.14 eV. The atoms then move, by 1.8 amu^½ Å in mass-weighted distance, and give 0.09 eV to phonons, so the emission peaks at 1.05 eV. They relax too little within the cell for the phonons' energy to be told from noise, but by a classical estimate the band is 0.16 eV wide at half its height at 300 K. As it came, that energy is 27 meV, for a Huang–Rhys factor of 3.3, which is only for information. The two states' parabolas cross 3.0 eV up, which is the classical barrier to capture without light. Any error in DD-RSH-CAM's gap passes into these energies. This isn't the light of a transition within Zr's own d or f shells, which wasn't calculated. With so little relaxation the barrier can't be told from noise either. This hybrid's light, as it's calculated here, wasn't checked against measurement.", "Where Zr has a partly filled d or f shell, its levels are less sure, since its starting structures and spins come from semilocal functionals, and a hybrid too can misplace such a shell."]}, "run_times": ["HSE06 single point, with a search for lower states, in our DFT code, 2 runs (64 atoms): 180 to 304 s each on 8 vCPUs (AMD EPYC, Intel Xeon).", "HSE06 relaxation, with a search for lower states, in our DFT code, 5 runs (64 atoms): 117 to 1,003 s each on 8 vCPUs (AMD EPYC, Intel Xeon).", "HSE06 band edges of the host in our DFT code, 2 runs (16 atoms): 17 to 40 s each on 16 vCPUs (AMD EPYC, Intel Xeon).", "HSE06 relaxation of the host's own cell in our DFT code (16 atoms): 37 s on 16 vCPUs (Intel Xeon).", "DD-RSH-CAM single point, with a search for lower states, in our DFT code, 2 runs (64 atoms): 215 to 259 s each on 8 vCPUs (AMD EPYC, Intel Xeon).", "DD-RSH-CAM relaxation, with a search for lower states, in our DFT code, 5 runs (64 atoms): 169 to 1,787 s each on 8 vCPUs (AMD EPYC, Intel Xeon).", "DD-RSH-CAM band edges of the host in our DFT code (16 atoms): 20 s on 16 vCPUs (AMD EPYC).", "DD-RSH-CAM relaxation of the host's own cell in our DFT code (16 atoms): 61 s on 8 vCPUs (AMD EPYC).", "DD-RSH-CAM band edges of the host in our DFT code (16 atoms): 48 s on 8 vCPUs (AMD EPYC).", "HSE06 single point of a reference in our DFT code, 2 runs (2 to 4 atoms): 18 to 23 s each on 8 vCPUs (AMD EPYC).", "r²SCAN single point, with a search for lower states, in our DFT code, 3 runs (64 atoms): 52 to 161 s each on 8 vCPUs (AMD EPYC, Intel Xeon).", "r²SCAN single point of a reference in our DFT code, 2 runs (2 to 4 atoms): 4 to 11 s each on 8 vCPUs (AMD EPYC, Intel Xeon).", "G₀W₀ of the host in our DFT code (16 atoms): 36 s on 16 vCPUs (Intel Xeon).", "G₀W₀ of a doped supercell in our DFT code (64 atoms): 91 s on 16 vCPUs (AMD EPYC)."]}